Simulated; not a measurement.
{"step": "Al(C2H5)(Cp)* → Al(Cp)* + C2H5*", "abbreviations": {"Cp": "cyclopentadienyl, C5H5"}, "face": "IrAl(110)", "about": "Part of a network of reactions for the thermal atomic layer deposition of IrAl on itself. The slab was cut from the crystal at rev-vdW-DF2's lattice (a = 3.006 Å), and is 6.5 Å thick, with its lowest 50% of atoms held and Al and Ir outermost. In rev-vdW-DF2 it had the lowest surface energy, by only 1 to 3%, of 8 endings of 5 low-index faces that aren't polar, each in its smallest cell, at chemical potentials midway between those of the film's equilibria with its two neighbouring solids. In rev-vdW-DF2's tests of this slab with Cl, CO and an adatom, a finer k-mesh than the energies' moved an energy of adsorption by up to 0.04 eV (2.2%), a wider cell (where the site was the same) by 0.02 eV (1.0%), and more held layers by 0.08 eV (4.1%), where the percentages are of those energies' mean size.", "method": "Plane-wave PAW DFT in our DFT code. rev-vdW-DF2 made the structures and vibrations, from starts that learned potentials proposed, and r²SCAN+rVV10, optB88-vdW and RPBE are single points on those structures. optB88-vdW is close kin to rev-vdW-DF2, so their agreement shows little, and RPBE has no dispersion, so it binds large fragments too weakly. A star marks what is adsorbed. Each fragment is alone in its cell on a clean face, where a film that grows is crowded and rough. Energies are electronic, with no zero-point energy unless they say so. The slab is Al32Ir32, with its lowest 32 atoms held, in a cell of 1.02 nm² by 25 Å, with a dipole correction. Its k-mesh is 2×2 shifted for structures and 3×3 for energies, which are extrapolated from a Gaussian smearing of 0.2 eV. Each energy had a search for lower electronic states. rev-vdW-DF2's also tested for a magnet, and the other methods have spin only where it found one. Wavenumbers are with the slab held still, so by the reduced mass the stretch of a bond to one of its atoms is too low, by up to about half where that atom is much the lighter. Reactants and products are each at their lowest found, and apart, from runs that aren't among those timed here. Atoms count as bonded within 1.22 times the sum of their covalent radii plus 0.1 Å, and hollows of different stacking aren't told apart.", "search": "The learned potential PET-MAD began 18 scans and 40 guesses with the bonds half made, and refined the lowest, which it also tried at 24 other places. Another learned potential climbed from 32 copies of the lowest tops. A second search began from a low pose of Al(C2H5)(Cp)* that DFT had relaxed, and DFT also tried pulling that apart. DFT tried 2 of the lowest paths, and a lower one may exist. Moves between sites and conformers are taken to be faster than the step. One calculator jumped between all these structures, which is the likely cause of any warning on its trajectory's energy.", "known_errors": ["Against 15 barriers of small molecules on Ru, Rh, Ir and NiAl, derived from measurements (three are those of functionals that match molecular beams, one of them RPBE), the mean absolute error was 0.41 eV (46% of the mean size) in rev-vdW-DF2, 0.50 (55%) in r²SCAN+rVV10, 0.35 (39%) in optB88-vdW and 0.16 (18%) in RPBE. On average rev-vdW-DF2 put the 7 from the gas 0.56 eV (77%) too low, the 5 splittings on the surface 0.29 eV (31%) too low and the 3 recombinations 0.28 eV (22%) too high. In rev-vdW-DF2, 29 differences between them of over 0.2 eV (0.87 on average) were 58% off, and 86% had the right sign. So rev-vdW-DF2 missed our pass mark (0.2 eV and 25%, with differences under 50% off and 85% right in sign). RPBE met it. Trends between faces are barely tested. No measured case had a halogen, a precursor or a large ligand, or was on Mo or a silicide.", "In all 26 whole reactions that were checked against tabulated enthalpies (of metal halides, carbonyls and RuO₄), all four methods put the way from the gaseous precursor to the film too far uphill, by a mean 1.6 to 1.9 eV a molecule (47% to 57% of the mean size). Their spread doesn't show this error, and how it's shared among the steps is unknown.", "A random 162 steps were searched again on PET-MAD alone, about three times as hard and from another seed. In rev-vdW-DF2 its top was over 0.1 eV lower (about 14% of a typical barrier) in 24, and that much higher in 11. Only 10 of the lower ones were converged saddles that lead to the products, and those were at most 0.5 eV lower.", "As a test of the program alone, VASP made r²SCAN+rVV10 single points on the same structures for 1099 steps of smaller fragments without spin. Its barriers differed from our DFT code's by a mean 0.004 eV (0.6% of their mean size), and by at most 0.03."], "outcome": "On the lowest proposed path DFT found no saddle, and its start relaxed straight to the products. The top is no stationary point: DFT relaxed it with its reacting coordinates held where PET-MAD's path was highest, and with springs on any other bond within the adsorbate that was about to part.", "top_above_the_reactants_eV": {"r²SCAN+rVV10": 1.48, "optB88-vdW": 1.08, "RPBE": 0.93}, "reaction_energy_eV": {"rev-vdW-DF2": 0.42, "r²SCAN+rVV10": 0.55, "optB88-vdW": 0.26, "RPBE": -0.11, "range": "0.66 eV, 197% of their mean size (0.29 eV without RPBE)", "signs": "differ, but only by RPBE's"}, "rates": {"about": "By transition-state theory, at kT/h over the highest in free energy of the top and the two sides, with no tunnelling, diffusion or count of equivalent paths. Where two fragments meet, a constant is per site, and is to be multiplied by both coverages. The adsorbate's atoms vibrate harmonically on a rigid slab, with imaginary modes and those under 50 cm⁻¹ raised to that, which understates the entropy of what is loosely bound.", "°C": [200, 300, 400], "forward": {"rev-vdW-DF2_zero_point_change_to_the_top_eV": 0.03, "rev-vdW-DF2_prefactor_over_the_top_at_300_°C_per_s": "5.1e+13", "log10_rate_constant_per_s": {"rev-vdW-DF2": [-0.3, 2.2, 4.0], "r²SCAN+rVV10": [-2.4, 0.4, 2.5], "optB88-vdW": [1.8, 3.9, 5.4], "RPBE": [3.5, 5.3, 6.6], "range": [5.9, 4.9, 4.1], "range_without_RPBE": [4.2, 3.5, 2.9]}}, "backward": {"rev-vdW-DF2_zero_point_change_to_the_top_eV": -0.02, "rev-vdW-DF2_prefactor_over_the_top_at_300_°C_per_s": "5.8e+11", "log10_rate_constant_per_s": {"rev-vdW-DF2": [2.8, 4.4, 5.5], "r²SCAN+rVV10": [2.0, 3.7, 4.9], "optB88-vdW": [3.1, 4.6, 5.7], "RPBE": [0.9, 2.8, 4.1], "range": [2.2, 1.8, 1.6], "range_without_RPBE": [1.1, 0.9, 0.8]}}}, "in_rev-vdW-DF2": {"apart": {"Al(C2H5)(Cp)*": "Al to 2 Al and 2 Ir; C to 1 Ir (×4); C to 1 Al", "Al(Cp)*": "Al to 2 Al and 2 Ir", "C2H5*": "C to 1 Ir"}, "along_the_path": {"top": {"eV_against_the_top_on_the_structures_mesh": 0.0, "parting_Al1–C2_Å": 2.79, "bonded": "Al to 2 Al and 2 Ir; C to 1 Ir"}, "after": {"eV_against_the_top_on_the_structures_mesh": -0.03, "parting_Al1–C2_Å": 3.08, "bonded": "Al to 1 Al and 2 Ir; C to 1 Ir"}}, "at_the_top": {"bonds_to_the_slab_Å": {"Al1–Ir(s)": [2.37, 2.69], "Al1–Al(s)": [2.85, 3.15], "C2–Ir(s)": [2.22]}, "own_bonds_Å": {"C2–C5": 1.53, "C9–C11": 1.41, "Al1–C13": 2.19, "C11–C13": 1.42, "Al1–C15": 2.11, "C13–C15": 1.45, "Al1–C17": 2.49, "C9–C17": 1.41, "C15–C17": 1.43}, "bader_charge_e": 0.92, "bader_charges_e": {"Al1": 1.91, "C2": -0.18, "C5": 0.01, "C9": -0.07, "C11": -0.1, "C13": -0.32, "C15": -0.39, "C17": -0.12}, "work_function_eV": {"clean": 5.22, "with_it": 4.34}, "d_band_centre_of_the_bonded_atoms_when_clean_eV": -1.69, "largest_move_of_a_slab_atom_Å": 0.36, "wavenumbers_cm-1": "15 30 58 68 86 104 145 149 208 218 221 239 288 417 492 579 604 641 761 772 803 826 837 857 897 909 947 986 986 1006 1056 1063 1113 1159 1194 1244 1329 1346 1367 1413 1421 1423 1431 1437 2870 2884 2930 2961 2965 3114 3125 3132 3139 3155", "structure_Å": "Al1 0.00 0.00 1.91; C2 1.97 1.96 2.19; H3 2.37 2.99 2.12; H4 1.08 2.08 2.83; C5 3.02 1.09 2.88; H6 3.15 1.41 3.93; H7 2.79 0.02 2.87; H8 4.01 1.19 2.40; C9 -1.77 -1.36 3.50; H10 -2.40 -2.20 3.24; C11 -2.13 0.00 3.37; H12 -3.08 0.38 3.02; C13 -1.00 0.80 3.68; H14 -0.98 1.89 3.76; C15 0.09 -0.10 4.02; H16 1.04 0.18 4.46; C17 -0.42 -1.43 3.90; H18 0.16 -2.34 4.04; Al(s) -1.35 1.48 -0.11; Al(s) 2.21 -1.07 -0.06; Ir(s) 1.34 1.48 0.11; Ir(s) -0.41 -1.03 -0.19"}}, "doubts": ["Some of these results are doubtful; see the notes after them."], "notes_on_the_results": {"doubts": ["Al(C2H5)(Cp)* has a ring that lies on the slab, and holds its Al by only one carbon, so it's well on the way to splitting."]}, "run_times": ["a search for a fragment's poses with the learned potential PET-MAD (82 atoms): 877 s on 16 vCPUs (Intel Xeon).", "a search for a step's saddles with the learned potential PET-MAD, 2 runs (82 atoms): 1,489 to 2,757 s each on 16 vCPUs (Intel Xeon).", "rev-vdW-DF2 search for a saddle and its ends in our DFT code, with the learned potential PET-MAD choosing the steps, 4 runs (82 atoms): 127 to 2,819 s each on 16 vCPUs (Intel Xeon).", "rev-vdW-DF2 relaxation of a slab in our DFT code (64 atoms): 18 s on 16 vCPUs (AMD EPYC).", "rev-vdW-DF2 single point on a slab in our DFT code, with a search for lower electronic states, 3 runs (64 to 82 atoms): 13 to 285 s each on 16 vCPUs (AMD EPYC, Intel Xeon).", "r²SCAN+rVV10 single point on a slab in our DFT code, with a search for lower electronic states, 2 runs (64 to 82 atoms): 79 to 117 s each on 16 vCPUs (AMD EPYC).", "optB88-vdW single point on a slab in our DFT code, with a search for lower electronic states, 2 runs (64 to 82 atoms): 30 to 51 s each on 16 vCPUs (AMD EPYC, Intel Xeon).", "RPBE single point on a slab in our DFT code, with a search for lower electronic states, 2 runs (64 to 82 atoms): 19 to 27 s each on 16 vCPUs (AMD EPYC).", "searches for saddles and their ends with a learned potential, and not DFT (82 atoms): 10 s on one shared H100.", "rev-vdW-DF2 force constants of an adsorbate by finite differences in our DFT code, 3 runs (82 atoms): 784 to 1,019 s each on 16 vCPUs (Intel Xeon)."]}